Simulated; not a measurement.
{"formula": "CdGaAsS", "space_group": "R3m", "property": "lattice thermal conductivity", "of": {"temperature_K": 600}, "method": {"name": "the phonons' Boltzmann equation with three-phonon, four-phonon and isotope scattering, and wave-like tunnelling between branches, on forces from r²SCAN", "program": "The DFT code, phono3py 4.13 and FourPhonon 1.3, with our own scripts for the force constants", "known_error": "In our test of r²SCAN near 300 K on 44 crystals that are bonded in three dimensions, it lay typically 13% above single crystals' measured values and 50% above polycrystals', and one in ten was off by a factor of 2."}, "notes": ["The crystal is taken as perfectly ordered, and any mixing of its elements on one kind of site, as in a solid solution, would usually lower the conductivity, and greatly if their masses differ widely.", "The conductivity is a mean over directions, for the perfect lattice as it is at 0 K, whether or not that survives to this temperature.", "The force constants were fitted to the forces in 150 randomly displaced supercells, with Born charges found by perturbation theory with r²SCAN.", "The strongest bonds set the cubic forces' share, which says little of a loosely held atom.", "The carriers' medians are weighted by the heat that each mode carries, and that of the free path needn't be the product of the other two. These medians follow whichever modes still carry the heat, so more scattering can raise them.", "Branches are counted from the lowest at each wavevector.", "The phonons' mesh has 3,249 wavevectors, and a listed mode's share of the heat is that of all its equivalent wavevectors together. The modes nearest Γ also stand for the longer waves that the mesh misses, so their shares, and those of the lowest frequencies, depend on the mesh. The four-phonon rates are sampled at random, so the lifetime and share of a mode that is scattered mostly that way can be far off.", "Tunnelling between branches is in the conductivity, and is left out of the shares of the heat and of the medians.", "The grains' walls are taken to scatter every phonon. The values by axis within one grain have the bulk crystal's tunnelling.", "Wavevectors q are in the reciprocal axes of the conventional cell."], "structure": {"cell": {"a": 4.05, "c": 20.212}, "sites": [["Cd", "3a", 0, 0, 0], ["Ga", "3a", 0, 0, 0.4996], ["As", "3a", 0, 0, 0.8709], ["S", "3a", 0, 0, 0.3844]], "relaxed_in": "r²SCAN", "starting_structure": "a calculated one, made by putting other elements into a structure from the Materials Project or the Crystallography Open Database and relaxing it with the learned potential PET-OMat"}, "values": {"conductivity_W_per_m_K": 5.9, "conductivity_by_axis_W_per_m_K": {"a": 6.3, "b": 6.3, "c": 5.2}, "isotopically_pure_conductivity_W_per_m_K": 6.0, "conductivity_in_100_nm_grains_W_per_m_K": 3.6, "conductivity_by_axis_within_one_100_nm_grain_W_per_m_K": {"a": 4.0, "b": 4.0, "c": 2.7}, "frequency_below_which_heat_is_carried_in_100_nm_grains_cm-1": {"50%": 60, "90%": 126}, "percent_of_heat_by_the_lowest_three_branches_in_100_nm_grains": 58, "lattice_thermal_diffusivity_mm2_per_s": 3.5, "isochoric_heat_capacity_MJ_per_m3_K": 1.7, "heat_carriers": {"median_free_path_nm": 45, "median_speed_km_per_s": 2.3, "median_lifetime_ps": 23, "percent_of_heat_capacity_that_carries_half_the_heat": 1.3}, "frequency_below_which_heat_is_carried_cm-1": {"50%": 45, "90%": 104}, "percent_of_heat_by_frequency_cm-1": {"0 to 20": 15, "20 to 40": 30, "40 to 60": 21, "60 to 80": 11, "80 to 100": 10, "100 to 120": 5, "120 to 140": 3, "over 140": 4}, "percent_of_heat_by_branch": {"1": 23, "2": 27, "3": 21, "4": 9, "5": 15, "6": 2, "7 to 12": 2}, "modes_that_carry_the_most_heat": [{"branch": 3, "at": "q = (1/19, 0, 0)", "equivalent_wavevectors": 6, "frequency_cm-1": 24, "speed_km_per_s": 4.7, "lifetime_ps": 90, "percent_of_heat": 4.6}, {"branch": 1, "at": "q = (1/19, 0, 0)", "equivalent_wavevectors": 6, "frequency_cm-1": 11, "speed_km_per_s": 2.4, "lifetime_ps": 270, "percent_of_heat": 3.6}, {"branch": 2, "at": "q = (1/19, 0, 0)", "equivalent_wavevectors": 6, "frequency_cm-1": 12, "speed_km_per_s": 2.5, "lifetime_ps": 220, "percent_of_heat": 3.1}, {"branch": 3, "at": "q = (1/19, 0, 1/3)", "equivalent_wavevectors": 6, "frequency_cm-1": 33, "speed_km_per_s": 4.4, "lifetime_ps": 49, "percent_of_heat": 2.2}, {"branch": 1, "at": "q = (1/19, 0, 1/3)", "equivalent_wavevectors": 6, "frequency_cm-1": 19, "speed_km_per_s": 2.5, "lifetime_ps": 140, "percent_of_heat": 2.1}, {"branch": 2, "at": "q = (1/19, 0, 1/3)", "equivalent_wavevectors": 6, "frequency_cm-1": 20, "speed_km_per_s": 2.5, "lifetime_ps": 140, "percent_of_heat": 1.9}, {"branch": 3, "at": "q = (0, 1/19, 1/3)", "equivalent_wavevectors": 6, "frequency_cm-1": 35, "speed_km_per_s": 4.5, "lifetime_ps": 40, "percent_of_heat": 1.8}, {"branch": 3, "at": "q = (1/19, 1/19, 1/3)", "equivalent_wavevectors": 12, "frequency_cm-1": 46, "speed_km_per_s": 4.0, "lifetime_ps": 28, "percent_of_heat": 1.6}], "heat_capacity_weighted_anharmonic_linewidth_percent_of_frequency": 2.3, "cubic_forces_at_classical_thermal_displacements_percent_of_harmonic": 26, "four_phonon_percent_of_heat_carrying_phonons_scattering": 26, "tunnelling_percent_of_conductivity": 1}, "ground_state": {"method": "r²SCAN", "program": "dft", "energy_above_hull_meV_per_atom": 12, "magnetic_order": "none"}, "notes_on_the_results": {"notes": ["The conductivity would be 40% higher without four-phonon scattering, and 2% lower in the relaxation-time approximation.", "Our own correction for the longest sound waves, which phono3py's mesh samples poorly, gives 11% of the conductivity.", "By the fitted force constants, the lowest optical mode at Γ is 52 cm⁻¹, moving the atoms mostly perpendicular to c, with 44% of its kinetic energy on Cd, 25% on As and 24% on Ga; and the lowest mode of the waves that double the cell, at q = (0, 0, 3/2), is 37 cm⁻¹, moving the atoms mostly perpendicular to c, with 45% of its kinetic energy on Cd, 23% on Ga, 22% on As and 10% on S. Under 40 cm⁻¹ the fit can be off by tens of cm⁻¹, and can hide a weak instability.", "A separate calculation of its harmonic spectrum, by frozen waves, found no imaginary mode at its own wavevectors.", "The remaining notes are on the crystal's structure and ground state.", "At its size, the gap in r²SCAN is typically 20 to 40% too narrow, by our tests, and can be under half the real one."]}, "run_times": {"this_property": ["Drawing of randomly displaced supercells: 1 s on 4 vCPUs (AMD EPYC).", "r²SCAN single point, 20 runs: from 9 s (32 atoms, 12 k-points) to 21 s (32 atoms, 24 k-points) on 16 vCPUs (AMD EPYC), summing to 4.5 min.", "r²SCAN single point, 134 runs: from 8 s (16 atoms, 2×2×2 k-mesh) to 72 s (24 atoms, 18 k-points) on 4 vCPUs, summing to 55 min.", "r²SCAN DFPT permittivity and Born charges with their ground state (4 atoms, 256 k-points, further k-points of its own for the field's response): 67 s on 4 vCPUs (AMD EPYC).", "phono3py and FourPhonon, phonon Boltzmann transport with three-phonon scattering and randomly sampled four-phonon processes, after a fit of force constants to given forces (4 atoms, 3,249 three-phonon q-points): 2.6 min on 16 vCPUs (AMD EPYC).", "Together these used 5.6 vCPU-hours."]}}